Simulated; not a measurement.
{"formula": "Na3Cr2P3S12", "space_group": "P2_1/c", "property": "Bader charges", "method": {"name": "r²SCAN, with Bader's analysis of the density", "program": "our DFT code", "known_error": "In our tests on over 100 crystals, our DFT code's and VASP's mean charges of an element differed by 0.01 e in the median, and by about 0.3 e at most, in perchlorates, where our DFT code's match a calculation with all the electrons."}, "notes": ["Sites are numbered by element in the order of the structure's list, and are given only where an element's atoms differ by 0.05 e or more.", "A Bader charge is not an oxidation state: in a salt it's usually smaller, and in an alloy it also counts how the atoms share the space.", "Our own script averages the atoms' charges, and gives any maximum of the density on a bond between two like atoms of a non-metal or metalloid to those atoms.", "The remaining notes are on the crystal's structure and ground state.", "r²SCAN can choose the wrong magnetic order, or give one to a crystal that really has none."], "caution": "The crystal's structure or ground state is in some doubt; see the notes after the results.", "structure": {"cell": {"a": 9.797, "b": 11.287, "c": 19.361, "beta": 116.14}, "sites": [["Na", "4e", 0.2008, 0.0779, 0.1553], ["Na", "4e", 0.205, 0.0875, 0.4509], ["Na", "4e", 0.2955, 0.1174, 0.7969], ["Cr", "4e", 0.2866, 0.7317, 0.2111], ["Cr", "4e", 0.3, 0.7237, 0.4001], ["P", "4e", 0.0277, 0.6379, 0.2484], ["P", "4e", 0.2859, 0.7421, 0.5545], ["P", "4e", 0.4367, 0.1845, 0.6364], ["S", "4e", 0.1115, 0.564, 0.1782], ["S", "4e", 0.1224, 0.5575, 0.3544], ["S", "4e", 0.132, 0.6947, 0.7732], ["S", "4e", 0.1457, 0.6605, 0.5936], ["S", "4e", 0.16, 0.6704, 0.9538], ["S", "4e", 0.1995, 0.1436, 0.3004], ["S", "4e", 0.2122, 0.1943, 0.5907], ["S", "4e", 0.4094, 0.6449, 0.1414], ["S", "4e", 0.4156, 0.6293, 0.5255], ["S", "4e", 0.4563, 0.648, 0.3379], ["S", "4e", 0.4648, 0.6071, 0.7562], ["S", "4e", 0.4794, 0.6154, 0.9343]], "relaxed_in": "r²SCAN", "starting_structure": "a measured one from the Crystallography Open Database"}, "values": {"mean_charges_e": {"Na": 0.89, "Cr": 1.41, "P": 1.62, "S": -0.86}, "charges_of_unlike_sites_e": {"P1": 1.57, "P2": 1.62, "P3": 1.67, "S1": -0.85, "S2": -0.86, "S3": -0.79, "S4": -0.85, "S5": -0.84, "S6": -0.99, "S7": -1.0, "S8": -0.79, "S9": -0.82, "S10": -0.86, "S11": -0.86, "S12": -0.84}, "mean_basin_volumes_Å3": {"Na": 11.0, "Cr": 9.8, "P": 10.1, "S": 31.6}}, "ground_state": {"method": "r²SCAN", "program": "our DFT code", "energy_above_hull_meV_per_atom": 0, "magnetic_order": "antiferromagnetic"}, "notes_on_the_results": {"notes": ["The basins leave out 4% of the cell, where the density is under 0.001 electrons per bohr³.", "The remaining notes are on the crystal's structure and ground state.", "Without a U, the gap in r²SCAN of a compound with moments on an open d shell can be several times too narrow."]}, "run_times": {"this_property": ["Our DFT code, r²SCAN single point with Bader charges (160 atoms, 12 k-points, spin-polarised): 6.4 min on 32 vCPUs (Intel Xeon)."]}}